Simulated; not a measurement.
{"subject": "Si₃Ge with Te on 6.25% of the Ge sites (7.5×10²⁰ cm⁻³)", "series": ["Dopants on 6.25% of the Ge sites of Si₃Ge (7.5×10²⁰ cm⁻³)", "Te on Ge in Si₃Ge"], "host": {"name": "Si₃Ge", "space_group": "P-4m2", "conventional_vectors_ang": {"a": [0.0, -3.886, 0.0], "b": [3.886, 0.0, 0.0], "c": [0.0, 0.0, 5.493]}, "about": "Its lattice was relaxed beforehand in our DFT code, with r²SCAN. It's an ordered model of an alloy whose real crystals are usually disordered.", "conduction_edge_at": "M", "valence_edge_at": "Γ"}, "cell": {"about": "One neutral dopant in a periodic cell with the undoped lattice, so the dopants form an ordered array, all of them substitutional, with no pairs, clusters or compensating defects. It doesn't show whether so much can be dissolved, or how much of it would be active in a real sample. In particular, one neutral dopant can't form a negative DX centre by taking another's electron.", "formula": "Ge15Si48Te", "nearest_dopants_apart_ang": 11.0, "vectors_ang": [[0.0, 0.0, -10.985], [7.771, 7.771, 5.493], [7.771, -7.771, -5.493]]}, "structure": {"method": "r²SCAN in VASP 6.6.1 (our patched build), on a k-mesh of 3×3×3, through Γ, with our own optimiser. PBEsol first relaxed 6 starts with no symmetry in a cell of 64 atoms: the dopant on its site, with its neighbours moved out or in, with a bond broken in either of two ways, and shaken. r²SCAN then relaxed the lowest few there, each with the symmetry that it nearly had, and the best once more with no symmetry and a bond stretched. A form with less symmetry is taken only if it's lower by about 0.03 eV. In r²SCAN, a dopant whose valence differs from the replaced atom's began with a moment, and unless one is given lost it, or was lower without it. A hybrid's own relaxation, which wasn't run, might trap a carrier that this leaves free.", "known_error": "The search can miss a lower form for a dopant with two or more spare electrons. ", "site": "Ge site, beside 4 Si", "point_group": "-42m", "keeps_the_site's_symmetry": true, "dopant's_move_ang": 0.0, "bonds_ang": ["Si 2.662", "Si 2.662", "Si 2.662", "Si 2.662"], "the_replaced_atom's_bonds_ang": ["Si 2.396", "Si 2.396", "Si 2.396", "Si 2.396"], "atoms_near_the_dopant_ang": ["Te 0.000 0.000 0.000", "Si 0.000 2.156 1.561", "Si 2.157 0.000 -1.561", "Si -2.156 0.000 -1.561", "Si 0.000 -2.156 1.561", "Ge 3.928 0.000 0.026", "Ge -3.927 0.000 0.026", "Ge 0.000 3.928 -0.026", "Ge 0.000 -3.928 -0.026", "Si 1.979 1.950 2.784", "Si -1.979 1.950 2.784", "Si -1.950 -1.979 -2.784", "Si 1.950 -1.979 -2.784", "Si 1.950 1.979 -2.784", "Si -1.950 1.979 -2.784", "Si -1.979 -1.950 2.784", "Si 1.979 -1.950 2.784"]}, "lattice_strain": {"method": "r²SCAN in VASP 6.6.1 (our patched build): the doped cell's stress, less the undoped cell's and corrected for the plane waves' cutoff and the forces left on its atoms, over the host's stiffness. This is the strain that would free the cell, to first order, averaged over the dopant's orientations. It includes the free carriers' own effect. The bands below are at the undoped lattice, and the gap's further change is the undoped host's under this strain, in r²SCAN.", "known_error": "Against measured lattices, for 17 dopants in Si, Ge, diamond, GaAs, GaSb and two oxides, the median error in the strain over the dopants' density was 0.25 Å³, or 9%, with every sign right, which passed our check. In those oxides, Nb's in SrTiO₃ was 1% too large, and Sn's in In₂O₃ 37% too small. It has no layered host. ", "mean_linear_strain_percent": 0.224, "by_axis_percent": {"across c": 0.14, "along c": 0.392}, "linear_strain_over_the_dopants'_density_ang3": 2.97, "gap's_further_change_eV": 0.0}, "bands": {"method": "Each method is a self-consistent run in VASP 6.6.1 (our patched build) on the structure above, with a Gaussian smearing of 0.08 eV and no spin–orbit coupling. Our own script unfolds its orbitals by projecting them on the host's Bloch states. A doped cell's band edge is where most of the weight of the host's edge state has gone, so the dopant's own states may lie in the gap beyond it. Where the dopant splits degenerate states, an edge or valley is the mean of those that fold onto one k-point of the cell. Changes are from the same cell with no dopant, and an edge's own shift is against the mean potential at the cores of the host's atoms beyond the dopant's neighbours. A share on an atom is that of the weight within all the atoms' spheres. Carriers count as free where over half of their orbital (or 35%, if that gives a whole number of them) lies on the host's few states nearest the edge, or nearly all on its nearest dozen, and the edge itself holds some. Two filled orbitals that share one such state evenly count as one. The plane waves reach 330 eV, with the PAW files Ge_GW, Si_GW and Te_GW. The undoped host's Fermi surface for that many carriers comes from fine k-meshes of its primitive cell, in the same method, at 0 K, and gives the rigid bands' values. The unfolded band's shift and slope at 4 pairs of k-points then give the values with the dopant, and those with the same carriers in a uniform background in its place. Those points lie away from the array's Bragg planes, on HSE06's surface for the nearest of 0.5, 1, 2 or 3 carriers in the cell. An ordered array also slows an orbital just by mixing in the host's states that it folds nearby, as a random alloy wouldn't. So the slope is divided by that which the same mixture of up to 14 of the nearest would have in the rigid bands. The Fermi level and the edges keep the array's repulsion between those states, except among nearly level ones, whose mean is taken. The optical mass is ne²/ε₀ωp², with ωp unscreened, so a measured plasma edge lies lower by about √ε∞. It has no enhancement by phonons. None of these functionals has the carriers' dynamical screening, which narrows a real doped crystal's gap, and only the hybrid has part of their exchange. The array folds host states near the conduction edge onto each other, and the dopant's self-consistent potential mixes them. The scattering potential is the root-mean-square matrix element between those that first become nearly level, about 0.21 eV from the edge and 0.57 Å⁻¹ apart, times the cell's volume. Where a second band is nearly level at the same wavevector, the mean includes the element with it too, which may be zero by symmetry. In the Born approximation the rate of scattering between them goes as its square. It isn't a mobility, and says nothing of scattering between other states. It's left out where the dopant mixes them strongly with further levels.", "known_error": "The masses missed our check against measured plasma energies: for 10 pairs of host and dopant, HSE06's median error was 32%, and the meta-GGAs' 19 to 34%. In HSE06, Mo in In₂O₃ got no mass, and counts as a miss. P in Ge was within 1%, Sn in In₂O₃ about 10% too light, C in GaAs 45% too heavy, and Nb in SrTiO₃ 65% too light. Two labs' masses for Al in ZnO themselves differ by a factor of 1.8. The rise of the absorption edge, or of the Fermi level over the valence edge, missed our check: for 10 donors in oxides and GaN, HSE06's was always above the measured one, by a median of 0.24 eV, or 82%, and the meta-GGAs' by 0.23 to 0.29 eV. It had the right order in 39 of the 41 pairs of one lab's samples that differ by over 0.05 eV. The gap's narrowing by carriers missed our check: for Si in β-Ga₂O₃ and Zn in GaAs, HSE06 gave only about 12% of that inferred from measurements, and the meta-GGAs about 5%. In our tests on F in ZnO and Al in Si, a cutoff of 620 eV with finer grids moved the meta-GGAs' change of gap, Fermi level and mass by at most 1%. For Al in 54 atoms of Si, a finer k-mesh moved HSE06's by 3%, 1% and under 1%. The array's shape matters. For 147 dopants in two shapes of cell, scaled to one concentration, r²SCAN's change of gap differed by a median of 0.012 eV (28% of it), and for one in ten by over 0.04 eV, or more than its own size. Between two shapes of cell, for 120 donors and acceptors in r²SCAN, the dopant's effect on the Fermi level differed by a median of 0.006 eV (2% of its depth), and for one in ten by over 0.04 eV (9%). Its effect on the mass differed by under 4% of the mass for nine in ten.", "HSE06, a screened hybrid": {"k_mesh": "2×2×2, shifted off Γ", "spin": "It was run without spin.", "outcome": "Each dopant gives 2 free electrons to the host's conduction band, or 1.5×10²¹ cm⁻³.", "undoped_gap_eV": 0.908, "gap_change_eV": -0.33, "conduction_edge": {"shift_eV": -0.416, "weight_kept_percent": 79, "on_the_dopant_percent": 8.9, "split_between": [{"shift_eV": -0.416, "weight_percent": 79}, {"shift_eV": 0.205, "weight_percent": 16}]}, "valence_edge": {"shift_eV": -0.086, "weight_kept_percent": 98, "on_the_dopant_percent": 2.6}, "next_valleys": [{"band": "conduction", "at": "0.33 of the way from Γ to Z", "from_the_edge_when_undoped_eV": 0.179, "change_eV": 0.164}], "free_electrons": {"undoped_in_a_uniform_background": {"gap_change_eV": -0.077, "fermi_level_above_the_conduction_edge_eV": 0.566, "optical_mass_in_electron_masses": 0.433, "unscreened_plasma_energy_eV": 2.19}, "undoped_with_rigid_bands": {"fermi_level_above_the_conduction_edge_eV": 0.54, "optical_mass_in_electron_masses": 0.445, "optical_mass_by_axis": {"across c": 0.434, "along c": 0.469}, "unscreened_plasma_energy_eV": 2.16, "states_at_the_fermi_level_per_eV_cm3": 6.8e+21}}, "scattering_potential_for_electrons_eV_ang3": 63.0, "notes": ["We couldn't follow the unfolded band at the sampled k-points, where the dopant mixes strongly with it or another band crosses it, so it's given no Fermi level or mass."]}, "r²SCAN, a meta-GGA": {"k_mesh": "6×6×6, shifted off Γ", "spin": "It was run without spin.", "outcome": "Each dopant gives 2 free electrons to the host's conduction band, or 1.5×10²¹ cm⁻³.", "undoped_gap_eV": 0.553, "gap_change_eV": -0.225, "conduction_edge": {"shift_eV": -0.314, "weight_kept_percent": 81, "on_the_dopant_percent": 8.1, "split_between": [{"shift_eV": -0.314, "weight_percent": 81}, {"shift_eV": 0.236, "weight_percent": 14}]}, "valence_edge": {"shift_eV": -0.089, "weight_kept_percent": 98, "on_the_dopant_percent": 2.6}, "next_valleys": [{"band": "conduction", "at": "0.33 of the way from Γ to Z", "from_the_edge_when_undoped_eV": 0.189, "change_eV": 0.128}], "free_electrons": {"undoped_in_a_uniform_background": {"gap_change_eV": -0.006, "fermi_level_above_the_conduction_edge_eV": 0.534, "optical_mass_in_electron_masses": 0.46, "unscreened_plasma_energy_eV": 2.12}, "undoped_with_rigid_bands": {"fermi_level_above_the_conduction_edge_eV": 0.539, "optical_mass_in_electron_masses": 0.459, "optical_mass_by_axis": {"across c": 0.445, "along c": 0.491}, "unscreened_plasma_energy_eV": 2.13, "states_at_the_fermi_level_per_eV_cm3": 7e+21}, "rigid_bands'_change_with_spin_orbit_coupling": {"fermi_level's_depth_eV": 0.0, "optical_mass_percent": 0}}, "scattering_potential_for_electrons_eV_ang3": 39.0, "notes": ["We couldn't follow the unfolded band at the sampled k-points, where the dopant mixes strongly with it or another band crosses it, so it's given no Fermi level or mass."]}, "TASK, a meta-GGA made for band gaps": {"k_mesh": "6×6×6, shifted off Γ", "spin": "It was run without spin.", "outcome": "Each dopant gives 2 free electrons to the host's conduction band, or 1.5×10²¹ cm⁻³.", "undoped_gap_eV": 0.757, "gap_change_eV": -0.295, "conduction_edge": {"shift_eV": -0.389, "weight_kept_percent": 82, "on_the_dopant_percent": 8.0, "split_between": [{"shift_eV": -0.389, "weight_percent": 82}, {"shift_eV": 0.286, "weight_percent": 14}]}, "valence_edge": {"shift_eV": -0.094, "weight_kept_percent": 98, "on_the_dopant_percent": 2.6}, "next_valleys": [{"band": "conduction", "at": "0.33 of the way from Γ to Z", "from_the_edge_when_undoped_eV": 0.254, "change_eV": 0.134}], "free_electrons": {"undoped_in_a_uniform_background": {"gap_change_eV": -0.044, "fermi_level_above_the_conduction_edge_eV": 0.623, "optical_mass_in_electron_masses": 0.449, "unscreened_plasma_energy_eV": 2.15}, "undoped_with_rigid_bands": {"fermi_level_above_the_conduction_edge_eV": 0.611, "optical_mass_in_electron_masses": 0.452, "optical_mass_by_axis": {"across c": 0.436, "along c": 0.487}, "unscreened_plasma_energy_eV": 2.14, "states_at_the_fermi_level_per_eV_cm3": 6.1e+21}}, "scattering_potential_for_electrons_eV_ang3": 67.0, "notes": ["We couldn't follow the unfolded band at the sampled k-points, where the dopant mixes strongly with it or another band crosses it, so it's given no Fermi level or mass."]}, "LAK, a meta-GGA made for gaps and bonding": {"k_mesh": "6×6×6, shifted off Γ", "spin": "It was run without spin.", "outcome": "Each dopant gives 2 free electrons to the host's conduction band, or 1.5×10²¹ cm⁻³.", "undoped_gap_eV": 0.929, "gap_change_eV": -0.264, "conduction_edge": {"shift_eV": -0.348, "weight_kept_percent": 78, "on_the_dopant_percent": 9.3, "split_between": [{"shift_eV": -0.348, "weight_percent": 78}, {"shift_eV": 0.221, "weight_percent": 17}]}, "valence_edge": {"shift_eV": -0.084, "weight_kept_percent": 98, "on_the_dopant_percent": 2.4}, "next_valleys": [{"band": "conduction", "at": "0.33 of the way from Γ to Z", "from_the_edge_when_undoped_eV": 0.156, "change_eV": 0.136}], "free_electrons": {"undoped_in_a_uniform_background": {"gap_change_eV": 0.002, "fermi_level_above_the_conduction_edge_eV": 0.492, "optical_mass_in_electron_masses": 0.473, "unscreened_plasma_energy_eV": 2.1}, "undoped_with_rigid_bands": {"fermi_level_above_the_conduction_edge_eV": 0.499, "optical_mass_in_electron_masses": 0.472, "optical_mass_by_axis": {"across c": 0.455, "along c": 0.507}, "unscreened_plasma_energy_eV": 2.1, "states_at_the_fermi_level_per_eV_cm3": 7.3e+21}}, "scattering_potential_for_electrons_eV_ang3": 49.0, "notes": ["We couldn't follow the unfolded band at the sampled k-points, where the dopant mixes strongly with it or another band crosses it, so it's given no Fermi level or mass."]}, "agreement": "The methods agree on the number of free carriers. At the undoped lattice the gap narrows in HSE06, r²SCAN, TASK and LAK."}, "run_times": ["PBEsol relaxation of a doped cell in VASP, 6 runs (64 atoms): 181 to 479 s each on 8 vCPUs (AMD EPYC, Intel Xeon).", "r²SCAN relaxation of a doped cell in VASP, 2 runs (64 atoms): 703 to 1,047 s each on 16 vCPUs (AMD EPYC).", "r²SCAN relaxation of a doped cell in VASP (64 atoms): 934 s on 32 vCPUs (AMD EPYC).", "r²SCAN bands of the doped cell in VASP (64 atoms): 896 s on 32 vCPUs (AMD EPYC).", "r²SCAN stress of the doped cell in VASP (64 atoms): 758 s on 32 vCPUs (AMD EPYC).", "r²SCAN stress of the undoped cell in VASP (64 atoms): 1,461 s on 32 vCPUs (AMD EPYC).", "r²SCAN bands of the undoped cell in VASP (64 atoms): 758 s on 32 vCPUs (Intel Xeon).", "r²SCAN bands of the undoped cell with carriers in a uniform background in VASP (64 atoms): 634 s on 32 vCPUs (AMD EPYC).", "TASK bands of the doped cell in VASP (64 atoms): 633 s on 32 vCPUs (AMD EPYC).", "TASK bands of the undoped cell in VASP (64 atoms): 634 s on 32 vCPUs (AMD EPYC).", "TASK bands of the undoped cell with carriers in a uniform background in VASP (64 atoms): 833 s on 32 vCPUs (AMD EPYC).", "LAK bands of the doped cell in VASP (64 atoms): 816 s on 32 vCPUs (AMD EPYC).", "LAK bands of the undoped cell in VASP (64 atoms): 588 s on 32 vCPUs (Intel Xeon).", "LAK bands of the undoped cell with carriers in a uniform background in VASP (64 atoms): 656 s on 32 vCPUs (AMD EPYC).", "HSE06 bands of the doped cell in VASP (64 atoms): 1,772 s on 32 vCPUs (AMD EPYC).", "HSE06 bands of the undoped cell in VASP (64 atoms): 1,967 s on 32 vCPUs (AMD EPYC).", "HSE06 bands of the undoped cell with carriers in a uniform background in VASP (64 atoms): 1,693 s on 32 vCPUs (Intel Xeon)."]}